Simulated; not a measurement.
{"formula": "Ti20Ge9Sb3", "space_group": "Pm", "property": "Bader charges", "method": {"name": "r²SCAN, with Bader's analysis of the density", "program": "our DFT code", "known_error": "In our tests on over 100 crystals, our DFT code's and VASP's mean charges of an element differed by 0.01 e in the median, and by about 0.3 e at most, in perchlorates, where our DFT code's match a calculation with all the electrons."}, "notes": ["Sites are numbered by element in the order of the structure's list, and are given only where an element's atoms differ by 0.05 e or more.", "A Bader charge is not an oxidation state: in a salt it's usually smaller, and in an alloy it also counts how the atoms share the space.", "Our own script averages the atoms' charges, and gives any maximum of the density on a bond between two like atoms of a non-metal or metalloid to those atoms.", "Electrons between the atoms, as in an electride, count as an atom's unless the density has a maximum there.", "The values leave out spin–orbit coupling."], "structure": {"cell": {"a": 7.64, "b": 5.251, "c": 13.343, "beta": 90.19}, "sites": [["Ti", "1a", 0, 0, 0], ["Ti", "1a", 0.0041, 0, 0.7426], ["Ti", "1a", 0.1314, 0, 0.3717], ["Ti", "1a", 0.5015, 0, 0.4958], ["Ti", "1a", 0.5029, 0, 0.2415], ["Ti", "1a", 0.6263, 0, 0.8714], ["Ti", "1b", 0.1113, 0.5, 0.8722], ["Ti", "1b", 0.243, 0.5, 0.5032], ["Ti", "1b", 0.2545, 0.5, 0.2386], ["Ti", "1b", 0.6135, 0.5, 0.3648], ["Ti", "1b", 0.7537, 0.5, 0.003], ["Ti", "1b", 0.7618, 0.5, 0.749], ["Ti", "2c", 0.3685, 0.2437, 0.7056], ["Ti", "2c", 0.3695, 0.2467, 0.0421], ["Ti", "2c", 0.8711, 0.2469, 0.1997], ["Ti", "2c", 0.8814, 0.2437, 0.5405], ["Ge", "1a", 0.1787, 0, 0.1786], ["Ge", "1a", 0.184, 0, 0.5649], ["Ge", "1a", 0.2579, 0, 0.8736], ["Ge", "1a", 0.6776, 0, 0.0638], ["Ge", "1a", 0.6814, 0, 0.679], ["Ge", "1a", 0.7624, 0, 0.37], ["Ge", "1b", 0.0689, 0.5, 0.0657], ["Ge", "1b", 0.0706, 0.5, 0.6784], ["Ge", "1b", 0.5695, 0.5, 0.1742], ["Sb", "1b", 0.483, 0.5, 0.8732], ["Sb", "1b", 0.5727, 0.5, 0.5673], ["Sb", "1b", 0.9835, 0.5, 0.3689]], "relaxed_in": "r²SCAN", "starting_structure": "a calculated one from the Materials Project"}, "values": {"mean_charges_e": {"Ti": 1.08, "Ge": -1.83, "Sb": -1.72}, "charges_of_unlike_sites_e": {"Ti1": 1.15, "Ti2": 1.15, "Ti3": 1.11, "Ti4": 1.1, "Ti5": 1.13, "Ti6": 1.12, "Ti7": 1.06, "Ti8": 1.11, "Ti9": 1.11, "Ti10": 1.06, "Ti11": 1.11, "Ti12": 1.04, "Ti13": 1.04, "Ti14": 1.06, "Ti15": 1.06, "Ti16": 1.03, "Ge1": -1.84, "Ge2": -1.86, "Ge3": -1.79, "Ge4": -1.84, "Ge5": -1.78, "Ge6": -1.77, "Ge7": -1.86, "Ge8": -1.87, "Ge9": -1.87}, "mean_basin_volumes_Å3": {"Ti": 12.2, "Ge": 23.2, "Sb": 27.0}}, "ground_state": {"method": "r²SCAN", "program": "our DFT code", "energy_above_hull_meV_per_atom": 31, "magnetic_order": "none"}, "run_times": {"this_property": ["Our DFT code, r²SCAN single point with Bader charges (32 atoms, 160 k-points): 2.5 min on 16 vCPUs (Intel Xeon)."]}}